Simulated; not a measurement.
{"material": "ZrO2 with La on 6.25% of the cation sites, Al on 6.25% of the cation sites and compensating vacancies on 3.12% of the O sites, stress-free", "series": ["Fluorite oxides with 2 La on cation sites, 2 Al on cation sites and 2 anion vacancies, in a cell of 32 formula units, stress-free: the host changes", "ZrO2 with n La on cation sites, n Al on cation sites and n anion vacancies, in a cell of 32 formula units, stress-free: the number n changes", "ZrO2 with 2 La on cation sites, 2 X on cation sites and 2 anion vacancies, in a cell of 32 formula units, stress-free: the element X changes"], "method": "Plane-wave PAW DFT in our DFT code, with static nuclei, in a neutral periodic cell of 32 formula units, Zr28La2Al2O62. Structures were searched with the learned potential PET-MAD, which also proposed the steps, and relaxed on r²SCAN+rVV10's forces at the k-point (¼, ¼, ¼). Values in r²SCAN, PBEsol and LDA are each relaxed again in that functional, on its own lattice, and HSE06's are single points on the r²SCAN+rVV10 structures. Energies, gaps and charges are taken on four k-points that include Γ, after a search for lower electronic states, which also tries spin in the main method, and in the others if the gap is narrow. A gap is between the last filled and the first empty level there, a defect's included. The smooth cutoff is centred at 570 eV, or 510 eV in HSE06. The cell's edges are free and its angles held, but for the monoclinic phase's own. The polar phase's long axis is a, its polar and spacer layers alternate along b, and its polar axis is c. Space groups are those of the pure oxides. Each phase was tested for a plateau by relaxing its atoms further, towards 0.001 eV/Å, and then its cell if they moved, and any fall of over 0.5 meV per formula unit was kept. The cations are in one fixed quasi-random arrangement. Coordinations are Hoppe's effective ones, with their weighted bond lengths. PET-MAD tried each compensating vacancy or guest anion on each site in turn, separately in each stress-free phase. With several such vacancies that reaches only a few of their arrangements, so a phase's lowest one may lie several to tens of meV per formula unit under the one that is given. The search for the tetragonal phase leans against forms in which Hf and Zr lose their eighth bond, and of two searches for a sevenfold phase, one that keeps it whole is preferred to one that half collapses. Two cells' levels are lined up by the mean electrostatic potential at their O atoms. There is no vibrational, surface or interface energy.", "known_errors": ["The checks against measurements give mean differences, for r²SCAN+rVV10 unless another method is named. Our marks were set beforehand. A value's is in brackets, and changes between compositions or stresses have to be within 50% of their size, with 80% going the right way.", "The polar phase's lattice constants, against measured ones of HfO2 with Ce, Y or Zr and of ZrO2: 0.6% off on 16 values (mark 1%). This met our marks.", "The HSE06 gap, against a film of Hf0.5Zr0.5O2: 6% too high on 1 value (mark 10%). This met our marks.", "The tetragonal phase's energy over the monoclinic's at 0 K, against the heats of that change in hot HfO2 and ZrO2: 28% too high on 2 values (mark 30%); the change is 98% off. This missed our marks.", "Whether the dopants with which one lab found a high remanent polarisation (Y, La, Sr, Ba, Nd, Sm and Er) favour polar over monoclinic HfO2, at 6.25%, more than those with a low one (Al, Ga, In, Mg, Co and Ni): 42 of 42 pairs go the right way. This met our marks. The order within either group wasn't tested.", "Which way HfO2's phases move with more Y, Sr, Ba, Mg or Ce, against experiment: 5 of 6 go the right way. This met our marks. The wrong one is Mg's.", "Other dopants weren't checked, nor the effects of vacancies or strain.", "VASP's r²SCAN+rVV10 differs by 6% on 23 energies (of 36 meV per formula unit on average).", "In undoped crystals, on 33 energies (of 47 meV per formula unit on average), the differences from the RPA are 6% for r²SCAN+rVV10, 33% for r²SCAN, 13% for PBEsol, 35% for LDA and 50% for HSE06.", "A doped cell's stress-free phases are searched twice, the second time harder. So a lower form may remain.", "Another quasi-random arrangement of the dopants changed 84 energies between phases by 24% on average, and 28 meV per formula unit at most."], "doubts": ["Some of these results are doubtful; see the notes after them."], "energy_over_the_polar_phase_meV_per_formula_unit": {"monoclinic (P2₁/c)": {"r²SCAN+rVV10": -15.9, "r²SCAN": -25.1, "PBEsol": -28.5, "HSE06": -32.2, "methods_agree_on_the_sign": "yes among these, but the polar phase isn't kept in LDA"}, "antipolar orthorhombic (Pbca)": {"r²SCAN+rVV10": -8.1, "r²SCAN": -0.7, "PBEsol": -5.5, "HSE06": 4.5, "methods_agree_on_the_sign": "no among these, but the polar phase isn't kept in LDA"}, "tetragonal (P4₂/nmc)": {"r²SCAN+rVV10": -57.0, "r²SCAN": -50.1, "PBEsol": -48.2, "HSE06": -45.7, "methods_agree_on_the_sign": "yes among these, but the polar phase isn't kept in LDA"}}, "lowest_of_these": {"r²SCAN+rVV10": "tetragonal", "r²SCAN": "tetragonal", "PBEsol": "tetragonal", "HSE06": "tetragonal"}, "r²SCAN+rVV10_over_the_polar_phase_in_two_other_quasi_random_arrangements_searched_once_meV_per_formula_unit": [{"monoclinic": -20.7, "antipolar": -23.1, "tetragonal": -67.0}, {"monoclinic": -25.7, "antipolar": 15.0, "tetragonal": -22.8}], "changes": {"from": "ZrO2, stress-free", "the monoclinic (P2₁/c) phase's energy over the polar phase's, in meV per formula unit": {"r²SCAN+rVV10": 18.3, "r²SCAN": 25.3, "PBEsol": 24.2, "HSE06": 30.5, "methods_agree_on_the_sign": "yes among these, but the polar phase isn't kept in LDA"}, "the antipolar orthorhombic (Pbca) phase's energy over the polar phase's, in meV per formula unit": {"r²SCAN+rVV10": 5.7, "r²SCAN": 9.3, "PBEsol": 5.7, "HSE06": 11.9, "methods_agree_on_the_sign": "yes among these, but the polar phase isn't kept in LDA"}, "the tetragonal (P4₂/nmc) phase's energy over the polar phase's, in meV per formula unit": {"r²SCAN+rVV10": -83.8, "r²SCAN": -80.5, "PBEsol": -74.2, "HSE06": -77.4, "methods_agree_on_the_sign": "yes among these, but the polar phase isn't kept in LDA"}, "the polar phase's gap, in eV": {"r²SCAN+rVV10": -0.31, "r²SCAN": -0.24, "PBEsol": -0.22, "HSE06": -0.32, "methods_agree_on_the_sign": "yes among these, but the polar phase isn't kept in LDA"}, "the polar phase's last filled and first empty levels, in eV": {"HSE06": [0.08, -0.23]}}, "phases": {"polar orthorhombic (Pca2₁)": {"search": "PET-MAD relaxed 379 starts, of which 150 kept this phase, and r²SCAN+rVV10 refined 16.", "r²SCAN+rVV10": {"a_b_c_A": [5.276, 5.097, 5.124], "volume_per_cation_site_A3": 34.45, "by_element": {"La": {"coordination": 7.0, "bond_A": 2.406, "bader_charge_e": 2.15}, "Zr": {"coordination": 6.4, "bond_A": 2.137, "bader_charge_e": 2.68}, "Al": {"coordination": 4.7, "bond_A": 1.868, "bader_charge_e": 2.58}, "O": {"coordination": 3.1, "bond_A": 2.117, "bader_charge_e": -1.36}}, "mean_anion_shifts_from_fluorite_A": {"tetragonal_along_a": 0.334, "polar_along_c": 0.211, "antipolar_along_c": 0.203}, "rms_shift_from_the_pure_phase_A": 0.24}, "r²SCAN": {"a_b_c_A": [5.296, 5.11, 5.136]}, "PBEsol": {"a_b_c_A": [5.259, 5.085, 5.113]}, "gap_eV": {"r²SCAN+rVV10": 4.09, "r²SCAN": 4.16, "PBEsol": 3.65, "HSE06": 5.2}, "lowest_sites_found": [{"what": "anion vacancy", "bonded_sites": ["Al", "Zr", "Zr"], "nearest_dopant_A": 2.1, "nearest_vacancy_A": 2.8}, {"what": "anion vacancy", "bonded_sites": ["Al", "Zr", "Zr"], "nearest_dopant_A": 2.2, "nearest_vacancy_A": 2.8}]}, "monoclinic (P2₁/c)": {"search": "PET-MAD relaxed 187 starts, of which 180 kept this phase, and r²SCAN+rVV10 refined 18.", "r²SCAN+rVV10": {"a_b_c_A": [5.261, 5.15, 5.23], "angles_deg": [90.0, 90.0, 98.1], "volume_per_cation_site_A3": 35.08, "by_element": {"La": {"coordination": 6.7, "bond_A": 2.389, "bader_charge_e": 2.14}, "Zr": {"coordination": 6.5, "bond_A": 2.136, "bader_charge_e": 2.67}, "Al": {"coordination": 5.3, "bond_A": 1.917, "bader_charge_e": 2.59}, "O": {"coordination": 3.2, "bond_A": 2.124, "bader_charge_e": -1.36}}}, "r²SCAN": {"a_b_c_A": [5.301, 5.178, 5.231], "angles_deg": [90.0, 90.0, 98.5]}, "PBEsol": {"a_b_c_A": [5.271, 5.155, 5.212], "angles_deg": [90.0, 90.0, 98.6]}, "LDA": {"a_b_c_A": [5.21, 5.105, 5.181], "angles_deg": [90.0, 90.0, 98.3]}, "gap_eV": {"r²SCAN+rVV10": 4.08, "r²SCAN": 4.07, "PBEsol": 3.59, "LDA": 3.61, "HSE06": 5.17}, "last_filled_and_first_empty_levels'_shifts_from_the_polar_phase_eV": {"HSE06": [-0.01, -0.05]}, "lowest_sites_found": [{"what": "anion vacancy", "bonded_sites": ["Al", "Zr", "Zr"], "nearest_dopant_A": 2.0, "nearest_vacancy_A": 2.9}, {"what": "anion vacancy", "bonded_sites": ["Al", "Zr", "Zr"], "nearest_dopant_A": 2.1, "nearest_vacancy_A": 2.9}]}, "antipolar orthorhombic (Pbca)": {"search": "PET-MAD relaxed 203 starts, of which 188 kept this phase, and r²SCAN+rVV10 refined 18.", "r²SCAN+rVV10": {"a_b_c_A": [5.214, 5.072, 5.125], "volume_per_cation_site_A3": 33.89, "by_element": {"La": {"coordination": 6.8, "bond_A": 2.41, "bader_charge_e": 2.14}, "Zr": {"coordination": 6.6, "bond_A": 2.141, "bader_charge_e": 2.68}, "Al": {"coordination": 5.4, "bond_A": 1.933, "bader_charge_e": 2.59}, "O": {"coordination": 3.3, "bond_A": 2.13, "bader_charge_e": -1.36}}}, "r²SCAN": {"a_b_c_A": [5.227, 5.084, 5.139]}, "PBEsol": {"a_b_c_A": [5.201, 5.063, 5.111]}, "LDA": {"a_b_c_A": [5.159, 5.029, 5.07]}, "gap_eV": {"r²SCAN+rVV10": 4.04, "r²SCAN": 4.05, "PBEsol": 3.55, "LDA": 3.54, "HSE06": 5.16}, "last_filled_and_first_empty_levels'_shifts_from_the_polar_phase_eV": {"HSE06": [0.02, -0.02]}, "lowest_sites_found": [{"what": "anion vacancy", "bonded_sites": ["Al", "Zr", "Zr"], "nearest_dopant_A": 2.1, "nearest_vacancy_A": 4.7}, {"what": "anion vacancy", "bonded_sites": ["La", "Zr", "Zr"], "nearest_dopant_A": 2.0, "nearest_vacancy_A": 4.7}]}, "tetragonal (P4₂/nmc)": {"search": "PET-MAD relaxed 187 starts, of which 185 kept this phase, and r²SCAN+rVV10 refined 18.", "r²SCAN+rVV10": {"a_b_c_A": [5.177, 5.114, 5.121], "volume_per_cation_site_A3": 33.9, "by_element": {"La": {"coordination": 7.5, "bond_A": 2.464, "bader_charge_e": 2.16}, "Zr": {"coordination": 6.6, "bond_A": 2.144, "bader_charge_e": 2.69}, "Al": {"coordination": 4.0, "bond_A": 1.8, "bader_charge_e": 2.58}, "O": {"coordination": 3.1, "bond_A": 2.117, "bader_charge_e": -1.37}}, "rms_shift_from_the_pure_phase_A": 0.4, "share_of_Hf_and_Zr_with_eight_bonds_of_those_that_vacancies_allow": 0.38}, "r²SCAN": {"a_b_c_A": [5.196, 5.125, 5.132]}, "PBEsol": {"a_b_c_A": [5.161, 5.103, 5.108]}, "LDA": {"a_b_c_A": [5.115, 5.065, 5.07]}, "gap_eV": {"r²SCAN+rVV10": 4.26, "r²SCAN": 4.27, "PBEsol": 3.79, "LDA": 3.82, "HSE06": 5.38}, "last_filled_and_first_empty_levels'_shifts_from_the_polar_phase_eV": {"HSE06": [-0.14, 0.03]}, "lowest_sites_found": [{"what": "anion vacancy", "bonded_sites": ["La", "Zr", "Zr", "Zr"], "nearest_dopant_A": 2.1, "nearest_vacancy_A": 5.7}, {"what": "anion vacancy", "bonded_sites": ["Zr", "Zr", "Zr", "Zr"], "nearest_dopant_A": 4.0, "nearest_vacancy_A": 5.7}]}, "non-polar orthorhombic (Pbcn)": {"search": "PET-MAD relaxed 387 starts, of which 0 kept this phase, and r²SCAN+rVV10 refined 2.", "not_found": "In r²SCAN+rVV10 it relaxed to a structure nearer to the tetragonal phase. It ended 0.32 Å rms from the pure tetragonal phase, with 2 atoms over 0.7 Å from its sites, and 17% of the way to the antipolar phase. That end lies at -25.6 meV per formula unit from the polar phase."}}, "r²SCAN+rVV10_structure_of_the_polar_phase": {"cell_A": [[10.552, 0.0, 0.0], [0.0, 10.193, 0.0], [0.0, 0.0, 10.249]], "fractional_positions": {"La": "0.0082 0.9969 0.0044; 0.4984 0.5052 0.5019", "Zr": "0.0135 0.0047 0.5013; 0.9878 0.2441 0.2553; 0.9812 0.2434 0.7465; 0.0138 0.5031 0.0036; 0.0141 0.5000 0.5020; 0.9922 0.7346 0.2484; 0.9838 0.7408 0.7410; 0.2468 0.0046 0.2471; 0.2296 0.0295 0.7610; 0.2655 0.2604 0.0183; 0.2598 0.2366 0.4964; 0.2351 0.5147 0.7567; 0.2552 0.7335 0.0156; 0.2570 0.7310 0.4803; 0.5167 0.0247 0.0186; 0.5137 0.0040 0.4986; 0.4931 0.2581 0.2556; 0.4818 0.2410 0.7565; 0.5100 0.5202 0.9913; 0.4944 0.7475 0.2459; 0.7423 0.0100 0.2511; 0.7330 0.0002 0.7538; 0.7633 0.2524 0.9991; 0.7612 0.2370 0.4995; 0.7353 0.5102 0.2431; 0.7379 0.5053 0.7498; 0.7628 0.7454 0.9915; 0.7682 0.7401 0.4884", "Al": "0.2164 0.4925 0.2610; 0.5279 0.7282 0.7167", "O": "0.1464 0.1389 0.1357; 0.1136 0.1332 0.3768; 0.1280 0.1465 0.6236; 0.1232 0.1533 0.8704; 0.0744 0.3985 0.1748; 0.1804 0.4006 0.4168; 0.0688 0.4081 0.6773; 0.1789 0.4113 0.9240; 0.1505 0.6160 0.1350; 0.1069 0.6317 0.3769; 0.1408 0.6389 0.6233; 0.1010 0.6456 0.8814; 0.1122 0.8668 0.1627; 0.1784 0.8978 0.4159; 0.0873 0.9004 0.6657; 0.2099 0.8877 0.8948; 0.3931 0.1329 0.1377; 0.3617 0.0908 0.3840; 0.3776 0.1021 0.6343; 0.3669 0.1062 0.8907; 0.3192 0.3696 0.1802; 0.4268 0.3143 0.4285; 0.3240 0.3602 0.6651; 0.4263 0.3495 0.9243; 0.4053 0.6380 0.1123; 0.3412 0.6072 0.3489; 0.3859 0.6700 0.6355; 0.3535 0.6149 0.8824; 0.3563 0.8809 0.1237; 0.4234 0.8400 0.4161; 0.6384 0.1460 0.1275; 0.6142 0.1362 0.3751; 0.6332 0.1317 0.6283; 0.6096 0.1508 0.8822; 0.5682 0.4155 0.1684; 0.6808 0.3909 0.4053; 0.5754 0.4000 0.6952; 0.6831 0.4206 0.9307; 0.6439 0.6454 0.1154; 0.6224 0.6507 0.3633; 0.6480 0.6428 0.6224; 0.6011 0.6556 0.8601; 0.5861 0.9090 0.1763; 0.6769 0.9047 0.4236; 0.5518 0.8947 0.6789; 0.6564 0.9066 0.9247; 0.8801 0.1234 0.1362; 0.8641 0.1048 0.3820; 0.8863 0.1052 0.6274; 0.8495 0.1197 0.8696; 0.8275 0.3565 0.1670; 0.9313 0.3369 0.4281; 0.8200 0.3458 0.6674; 0.9307 0.3442 0.9207; 0.8918 0.6174 0.1201; 0.8659 0.6012 0.3711; 0.8895 0.6098 0.6204; 0.8591 0.6074 0.8729; 0.8410 0.8597 0.1517; 0.9290 0.8455 0.4077; 0.8214 0.8516 0.6522; 0.8995 0.8498 0.8838"}}, "notes_on_the_results": {"doubts": ["The cell that is listed as the polar phase is strongly distorted, and lies 28% of the way to the tetragonal phase. The other energies count from it.", "In LDA, the polar phase relaxed to a structure nearer to the tetragonal phase. It ended 0.24 Å rms from the pure tetragonal phase, with 0 atoms over 0.7 Å from its sites, and 15% of the way to the polar phase.", "The cell that is listed as tetragonal is so only on average. It has distorted with the cell's own period, and only 38% of the Hf and Zr that could have eight bonds keep them. An undistorted tetragonal phase would lie higher."]}, "run_times": ["one phase's search with PET-MAD, and its r²SCAN+rVV10 relaxations in our DFT code, 20 runs (94 atoms): 602 to 7,075 s each on 8 vCPUs (AMD EPYC, Intel Xeon).", "tighter r²SCAN+rVV10 relaxations of the phases in our DFT code, 12 runs (94 atoms): 57 to 184 s each on 8 vCPUs (AMD EPYC, Intel Xeon).", "r²SCAN+rVV10 single points in our DFT code, with a search for lower electronic states and Bader charges (94 atoms): 1,793 s on 8 vCPUs (Intel Xeon).", "the phases, bands and saddle relaxed again in r²SCAN, in our DFT code, with steps from PET-MAD (94 atoms): 1,043 s on 8 vCPUs (Intel Xeon).", "tighter r²SCAN relaxations of the phases in our DFT code (94 atoms): 1,109 s on 8 vCPUs (Intel Xeon).", "r²SCAN single points in our DFT code, with a search for lower electronic states (94 atoms): 556 s on 8 vCPUs (Intel Xeon).", "the phases, bands and saddle relaxed again in PBEsol, in our DFT code, with steps from PET-MAD (94 atoms): 909 s on 8 vCPUs (Intel Xeon).", "tighter PBEsol relaxations of the phases in our DFT code (94 atoms): 200 s on 8 vCPUs (AMD EPYC).", "PBEsol single points in our DFT code, with a search for lower electronic states (94 atoms): 83 s on 8 vCPUs (AMD EPYC).", "the phases, bands and saddle relaxed again in LDA, in our DFT code, with steps from PET-MAD (94 atoms): 395 s on 8 vCPUs (Intel Xeon).", "tighter LDA relaxations of the phases in our DFT code (94 atoms): 106 s on 8 vCPUs (AMD EPYC).", "LDA single points in our DFT code, with a search for lower electronic states (94 atoms): 42 s on 8 vCPUs (AMD EPYC).", "HSE06 single points in our DFT code, with a search for lower electronic states (94 atoms): 2,493 s on 16 vCPUs (Intel Xeon).", "r²SCAN+rVV10 single points in our DFT code, with a search for lower electronic states, 2 runs (94 atoms): 204 to 262 s each on 8 vCPUs (Intel Xeon)."]}